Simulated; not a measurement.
{"formula": "La4Mg3Ir2", "space_group": "P2/m", "property": "plasma frequency and Fermi velocity", "method": {"name": "r²SCAN", "program": "The DFT code and BoltzTraP2 26.3.1", "known_error": "In our tests on 28 metals, its plasma frequencies missed the measured ones by 13% in the median and were mostly too high, most of all in the magnets Fe and FeSn, at 1.7 and 2.6 times the measured."}, "notes": ["BoltzTraP2 interpolated the bands from 4706 irreducible k-points. The sums over the Fermi surface are at 300 K, without spin–orbit coupling. The plasma frequency is Drude's, unscreened. All electrons are taken to have one mean free path λ, which isn't calculated. Correlations that make electrons heavier are left out."], "values": {"plasma_frequency_eV": 2.74, "rms_fermi_velocity_1e5_m_per_s": 3.56, "resistivity_times_mean_free_path_1e-16_ohm_m2": 24.3, "lowest_plasma_frequency_eV": 2.04, "highest_plasma_frequency_eV": 3.25, "resistivity_times_mean_free_path_along_best_axis_1e-16_ohm_m2": 17.1, "resistivity_times_mean_free_path_along_worst_axis_1e-16_ohm_m2": 40.9}, "structure": {"cell": {"a": 7.806, "b": 3.974, "c": 8.501, "beta": 106.78}, "sites": [["La", "2m", 0.0806, 0, 0.7163], ["La", "2m", 0.3993, 0, 0.171], ["Mg", "1b", 0, 0.5, 0], ["Mg", "2n", 0.3072, 0.5, 0.5169], ["Ir", "2n", 0.3214, 0.5, 0.8735]], "relaxed_in": "r²SCAN", "starting_structure": "a calculated one, made by putting other elements into a structure from the Materials Project or the Crystallography Open Database and relaxing it with the learned potential PET-OMat"}, "ground_state": {"method": "r²SCAN", "program": "dft", "energy_above_hull_meV_per_atom": 35, "magnetic_order": "none"}, "notes_on_the_results": {"notes": ["The plasma frequency is 3.25 eV along b, 2.81 at 2° from the normal to the bc plane and 2.04 at 2° from c, with a root mean square of 2.74. On their own k-mesh, these sums have 0.64 states per eV and atom at the Fermi level.", "The resistivity times λ is 17.1 × 10⁻¹⁶ Ω m² along b, 24.6 at 3° from the normal to the bc plane and 40.9 at 3° from c, with a harmonic mean of 24.3."]}, "run_times": {"this_property": ["r²SCAN single point with band energies, 11 runs (9 atoms, 180 k-points): from 13 s (bands at 88 k-points) to 55 s (bands at 1,647 k-points) on 16 vCPUs (AMD EPYC), summing to 5.5 min.", "BoltzTraP2, band interpolation and Boltzmann transport, 4 runs (9 atoms, 7 bands): from 2 s (88 irreducible k-points) to 11 s (1,647 irreducible k-points) on 4 vCPUs (AMD EPYC), summing to 19 s.", "BoltzTraP2, band interpolation and Boltzmann transport (9 atoms, 7 bands, 4,706 irreducible k-points): 61 s on 32 vCPUs (AMD EPYC).", "Together these used 2.0 vCPU-hours."]}}